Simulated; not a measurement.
{"formula": "Mg3MnPd6", "space_group": "P2_1/m", "property": "magnetic ground state among collinear orders", "method": {"name": "r²SCAN", "program": "dft", "known_error": "On metals of V to Ni other than oxides and halides in our tests, it told rightly whether a magnet has a net moment or is an antiferromagnet in 82 of 96, made strong magnets' net moments 14% too large on average, and gave moments to 13 of 22 that have no magnetic order. Its competing phases and elements may have used any of our builds. Put on one zero, their energies agreed within 0.13 meV per atom in nine of ten, but about one magnetic run in fifty ended in another state."}, "notes": ["The moments are spins alone, and a site's is that within a sphere whose radius is about 0.4 of its atom's shortest bond.", "A label such as Pd1 counts that element's sites, in the structure's order.", "Plain r²SCAN's moments in the antiferromagnetic metals that we tested were about right where the measured ones are large, but 1 to 2 μB too high where those are about 2 μB or less. Plain r²SCAN also gives moments, small or large, to many metals that have no magnetic order."], "caution": "Some of these results are doubtful; see the notes after them.", "values": {"magnetic_order": "antiferromagnetic", "kind_of_order_is_decided_in_this_method": true, "net_moment_μB_per_formula_unit": 0.0, "site_moments_μB": {"Mn": [4.15, -4.15], "Pd1": [0.05, -0.05], "Pd3": [0.05, -0.05], "Pd4": [0.07, -0.07], "Pd5": [0.04, -0.04]}, "list_of_orders": [{"order": "the ground state's order (spins opposed in all of the Mn–Mn pairs at 3.16 Å, none at 6.87 Å and all at 7.75 Å)", "energy_meV_per_magnetic_atom": -18.3}, {"order": "spins opposed in all of the Mn–Mn pairs at 3.16 Å, all at 6.87 Å and all at 7.75 Å", "energy_meV_per_magnetic_atom": -4.2}, {"order": "spins opposed in all of the Mn–Mn pairs at 3.16 Å, all at 6.87 Å and none at 7.75 Å", "energy_meV_per_magnetic_atom": -2.4}, {"order": "spins opposed in none of the Mn–Mn pairs at 3.16 Å, none at 6.87 Å and all at 7.75 Å", "energy_meV_per_magnetic_atom": -1.9}, {"order": "parallel spins", "energy_meV_per_magnetic_atom": 0}]}, "structure": {"cell": {"a": 7.56, "b": 4.494, "c": 9.532, "beta": 108.44}, "sites": [["Mg", "2e", 0.0401, 0.25, 0.3875], ["Mg", "2e", 0.275, 0.25, 0.9882], ["Mg", "2e", 0.8605, 0.25, 0.7919], ["Mn", "2e", 0.4532, 0.25, 0.5912], ["Pd", "2e", 0.1578, 0.25, 0.6853], ["Pd", "2e", 0.3498, 0.25, 0.2971], ["Pd", "2e", 0.5655, 0.25, 0.8779], ["Pd", "2e", 0.6514, 0.25, 0.1863], ["Pd", "2e", 0.7493, 0.25, 0.4948], ["Pd", "2e", 0.9579, 0.25, 0.0866]], "relaxed_in": "r²SCAN", "starting_structure": "a calculated one from the Alexandria database"}, "ground_state": {"method": "r²SCAN", "program": "dft", "energy_above_hull_meV_per_atom": 32}, "notes_on_the_results": {"notes": ["By their coarse meshes of k-points, the list's energies can be several meV off.", "Spins are opposed in all of the Mn–Mn pairs at 3.06 Å. The spins form alternating (120) layers, 2.1 Å apart.", "This is the lowest state found from nine collinear starts. The list's distances and energies, per Mn, are from rougher runs with fewer k-points, on the structure relaxed from parallel spins. With the two compared states relaxed and with the full k-points, this state lies 21 meV per Mn below parallel spins. The list leaves out further states, from +0.4 up."]}}